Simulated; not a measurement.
{"step": "COOH* → CO* + OH*", "face": "Al₃Ta(110)", "about": "Part of a network of reactions for the thermal atomic layer deposition of Al3Ta on itself. The slab was cut from the crystal at rev-vdW-DF2's lattice (a = 3.846, c = 8.550 Å), and is 8.1 Å thick, with its lowest 57% of atoms held and Al outermost. In rev-vdW-DF2 it had the lowest surface energy of 23 endings of 9 low-index faces that aren't polar, each in its smallest cell, at chemical potentials midway between those of the film's equilibria with its two neighbouring solids. In rev-vdW-DF2's tests of this slab with Cl, CO and an adatom, a finer k-mesh than the energies' moved an energy of adsorption by up to 0.01 eV (0.7%), a wider cell (where the site was the same) by 0.01 eV (0.6%), and more held layers by 0.04 eV (2.3%), where the percentages are of those energies' mean size.", "method": "Plane-wave PAW DFT in our DFT code. rev-vdW-DF2 made the structures and vibrations, from starts that learned potentials proposed, and r²SCAN+rVV10, optB88-vdW and RPBE are single points on those structures. optB88-vdW is close kin to rev-vdW-DF2, so their agreement shows little, and RPBE has no dispersion, so it binds large fragments too weakly. A star marks what is adsorbed. Each fragment is alone in its cell on a clean face, where a film that grows is crowded and rough. Energies are electronic, with no zero-point energy unless they say so. The slab is Al66Ta18, with its lowest 48 atoms held, in a cell of 1.40 nm² by 25 Å, with a dipole correction. Its k-mesh is 2×2 shifted for structures and 3×3 for energies, which are extrapolated from a Gaussian smearing of 0.2 eV. Each energy had a search for lower electronic states. rev-vdW-DF2's also tested for a magnet, and the other methods have spin only where it found one. Wavenumbers are with the slab held still, so by the reduced mass the stretch of a bond to one of its atoms is too low, by up to about half where that atom is much the lighter. Reactants and products are each at their lowest found, and apart, from runs that aren't among those timed here. Atoms count as bonded within 1.22 times the sum of their covalent radii plus 0.1 Å, and hollows of different stacking aren't told apart.", "search": "The learned potential PET-MAD began 18 scans and 40 guesses with the bonds half made, and refined the lowest, which it also tried at 24 other places. Another learned potential climbed from 32 copies of the lowest tops. DFT tried 4 of the lowest paths, and a lower one may exist. Moves between sites and conformers are taken to be faster than the step. One calculator jumped between all these structures, which is the likely cause of any warning on its trajectory's energy.", "known_errors": ["Against 15 barriers of small molecules on Ru, Rh, Ir and NiAl, derived from measurements (three are those of functionals that match molecular beams, one of them RPBE), the mean absolute error was 0.41 eV (46% of the mean size) in rev-vdW-DF2, 0.50 (55%) in r²SCAN+rVV10, 0.35 (39%) in optB88-vdW and 0.16 (18%) in RPBE. On average rev-vdW-DF2 put the 7 from the gas 0.56 eV (77%) too low, the 5 splittings on the surface 0.29 eV (31%) too low and the 3 recombinations 0.28 eV (22%) too high. In rev-vdW-DF2, 29 differences between them of over 0.2 eV (0.87 on average) were 58% off, and 86% had the right sign. So rev-vdW-DF2 missed our pass mark (0.2 eV and 25%, with differences under 50% off and 85% right in sign). RPBE met it. Trends between faces are barely tested. No measured case had a halogen, a precursor or a large ligand, or was on Mo or a silicide.", "A random 162 steps were searched again on PET-MAD alone, about three times as hard and from another seed. In rev-vdW-DF2 its top was over 0.1 eV lower (about 14% of a typical barrier) in 24, and that much higher in 11. Only 10 of the lower ones were converged saddles that lead to the products, and those were at most 0.5 eV lower.", "As a test of the program alone, VASP made r²SCAN+rVV10 single points on the same structures for 1099 steps of smaller fragments without spin. Its barriers differed from our DFT code's by a mean 0.004 eV (0.6% of their mean size), and by at most 0.03."], "outcome": "The top is a saddle that was converged on DFT's forces, with a negative curvature along its mode. DFT relaxations from its two sides gave the structures before and after it. Those could stop at 0.05 eV/Å, so either may be a shelf and no true minimum.", "top_above_the_reactants_eV": {"rev-vdW-DF2": 0.6, "r²SCAN+rVV10": 0.64, "optB88-vdW": 0.64, "RPBE": 0.9, "range": "0.30 eV, 43% of their mean size (0.04 eV without RPBE)"}, "reaction_energy_eV": {"rev-vdW-DF2": -0.86, "r²SCAN+rVV10": -0.83, "optB88-vdW": -0.86, "RPBE": -0.71, "range": "0.15 eV, 18% of their mean size (0.03 eV without RPBE)", "signs": "agree"}, "rates": {"about": "By transition-state theory, at kT/h over the highest in free energy of the top and the two sides, with no tunnelling, diffusion or count of equivalent paths. Where two fragments meet, a constant is per site, and is to be multiplied by both coverages. The adsorbate's atoms vibrate harmonically on a rigid slab, with imaginary modes and those under 50 cm⁻¹ raised to that, which understates the entropy of what is loosely bound.", "°C": [200, 300, 400], "forward": {"rev-vdW-DF2_zero_point_change_to_the_top_eV": -0.08, "rev-vdW-DF2_prefactor_over_the_top_at_300_°C_per_s": "2.5e+12", "log10_rate_constant_per_s": {"rev-vdW-DF2": [6.8, 7.8, 8.6], "r²SCAN+rVV10": [6.4, 7.5, 8.2], "optB88-vdW": [6.4, 7.5, 8.3], "RPBE": [3.6, 5.2, 6.3], "range": [3.2, 2.6, 2.3], "range_without_RPBE": [0.4, 0.3, 0.4]}}, "backward": {"rev-vdW-DF2_zero_point_change_to_the_top_eV": -0.01, "rev-vdW-DF2_prefactor_over_the_top_at_300_°C_per_s": "1.1e+12", "log10_rate_constant_per_s": {"rev-vdW-DF2": [-3.3, -0.6, 1.2], "r²SCAN+rVV10": [-3.5, -0.7, 1.1], "optB88-vdW": [-3.7, -1.0, 1.0], "RPBE": [-4.9, -2.0, 0.1], "range": [1.6, 1.4, 1.1], "range_without_RPBE": [0.4, 0.4, 0.2]}}}, "in_rev-vdW-DF2": {"apart": {"COOH*": "O to 1 Al; C to 1 Al", "CO*": "C to 1 Ta", "OH*": "O to 2 Al"}, "along_the_path": {"before": {"eV_against_the_top_on_the_structures_mesh": -0.05, "parting_C2–O3_Å": 1.48, "bonded": "O to 1 Al (×2); C to 2 Al and 1 Ta"}, "top": {"eV_against_the_top_on_the_structures_mesh": 0.0, "parting_C2–O3_Å": 1.73, "bonded": "O to 1 Al (×2); C to 2 Al and 1 Ta"}, "after": {"eV_against_the_top_on_the_structures_mesh": -1.58, "parting_C2–O3_Å": 2.96, "bonded": "O to 1 Al; C to 3 Al and 1 Ta; O to 2 Al"}}, "at_the_top": {"bonds_to_the_slab_Å": {"O1–Al(s)": [1.96], "C2–Ta(s)": [2.14], "C2–Al(s)": [2.34, 2.51], "O3–Al(s)": [1.89]}, "own_bonds_Å": {"O1–C2": 1.27, "C2–O3": 1.73, "O3–H4": 0.98}, "bader_charge_e": -1.54, "bader_charges_e": {"O1": -1.32, "C2": 0.4, "O3": -1.18, "H4": 0.56}, "work_function_eV": {"clean": 4.01, "with_it": 3.91}, "d_band_centre_of_the_bonded_atoms_when_clean_eV": 0.47, "largest_move_of_a_slab_atom_Å": 0.18, "wavenumbers_cm-1": "307i 122 136 261 350 407 468 576 623 893 1329 3554", "structure_Å": "O1 0.00 0.00 1.60; C2 0.49 -0.88 0.84; O3 0.32 -2.35 1.74; H4 -0.37 -2.20 2.42; Al(s) -0.03 1.29 0.12; Ta(s) 1.30 -1.01 -1.14; Al(s) -0.05 -3.22 0.10"}}, "run_times": ["a search for a fragment's poses with the learned potential PET-MAD (88 atoms): 464 s on 16 vCPUs (Intel Xeon).", "a search for a step's saddles with the learned potential PET-MAD (88 atoms): 1,457 s on 16 vCPUs (Intel Xeon).", "rev-vdW-DF2 search for a saddle and its ends in our DFT code, with the learned potential PET-MAD choosing the steps, 2 runs (88 atoms): 646 to 791 s each on 16 vCPUs (AMD EPYC).", "rev-vdW-DF2 relaxation of a slab in our DFT code (84 atoms): 35 s on 16 vCPUs (AMD EPYC).", "rev-vdW-DF2 single point on a slab in our DFT code, with a search for lower electronic states, 3 runs (84 to 88 atoms): 18 to 240 s each on 16 vCPUs (AMD EPYC).", "r²SCAN+rVV10 single point on a slab in our DFT code, with a search for lower electronic states, 2 runs (84 to 88 atoms): 126 to 409 s each on 16 vCPUs (AMD EPYC).", "optB88-vdW single point on a slab in our DFT code, with a search for lower electronic states, 2 runs (84 to 88 atoms): 29 to 51 s each on 16 vCPUs (AMD EPYC).", "RPBE single point on a slab in our DFT code, with a search for lower electronic states, 2 runs (84 to 88 atoms): 28 to 76 s each on 16 vCPUs (AMD EPYC, Intel Xeon).", "searches for saddles and their ends with a learned potential, and not DFT (88 atoms): 35 s on one shared H100.", "rev-vdW-DF2 force constants of an adsorbate by finite differences in our DFT code (88 atoms): 482 s on 16 vCPUs (AMD EPYC)."]}